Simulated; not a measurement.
{"formula": "CaSiO3", "space_group": "P-1", "property": "point defect", "of": {"defect": "O vacancy", "site": ["O", "2i", 0.4124, 0.3836, 0.4058]}, "method": {"name": "HSE06 supercell at one k-point, with the atoms relaxed from where r²SCAN left them after a search in PBEsol, and corrected for its size, with r²SCAN's changes of energy in a larger supercell of 180 atoms", "program": "VASP 6.6.1, with our DFT code for the band gap and the permittivities, and pydefect 0.10.1 for the correction", "known_error": "Seven anion vacancies' levels were 0.5 eV from measured ones on average; those tests had no larger supercell and no relaxation in the hybrid."}, "notes": ["The remaining notes are on the crystal's structure and ground state.", "A real form can lie above another if it is made at high pressure or temperature. DFT can also misrank two forms, as r²SCAN puts rutile above anatase, and hcp Co above bcc.", "The gap in r²SCAN is typically 20 to 30% too narrow, by our tests."], "caution": "Some of these results are doubtful; see the notes after them.", "structure": {"cell": {"a": 6.654, "b": 6.696, "c": 9.274, "alpha": 69.76, "beta": 83.46, "gamma": 75.98}, "sites": [["Ca", "2i", 0.074, 0.4217, 0.3353], ["Ca", "2i", 0.2378, 0.2553, 0.0006], ["Ca", "2i", 0.4098, 0.768, 0.3525], ["Si", "2i", 0.0432, 0.0218, 0.6986], ["Si", "2i", 0.2704, 0.7737, 0.9844], ["Si", "2i", 0.3929, 0.6609, 0.7063], ["O", "2i", 0.0428, 0.7306, 0.4037], ["O", "2i", 0.1282, 0.6002, 0.0602], ["O", "2i", 0.1367, 0.0044, 0.8627], ["O", "2i", 0.1394, 0.1107, 0.2641], ["O", "2i", 0.2454, 0.9011, 0.6133], ["O", "2i", 0.2677, 0.471, 0.7432], ["O", "2i", 0.3858, 0.8434, 0.0947], ["O", "2i", 0.4124, 0.3836, 0.4058], ["O", "2i", 0.4537, 0.6899, 0.8648]], "relaxed_in": "r²SCAN", "starting_structure": "a measured one from the Crystallography Open Database"}, "values": {"host_band_gap_eV": 6.6, "stable_charges": [2, 0], "further_charges_may_be_stable": true, "transition_levels": [{"charges": "+2/0", "above_valence_band_eV": 3.32, "below_conduction_band_eV": 3.28}]}, "ground_state": {"method": "r²SCAN", "program": "our DFT code", "energy_above_hull_meV_per_atom": 14, "magnetic_order": "none"}, "notes_on_the_results": {"notes": ["Charges from +2 to 0 were calculated, in a supercell of 90 atoms whose images lie 10.5 Å apart. There, at one mean-value k-point, away from Γ, VASP relaxed 20 defect structures with PBEsol, and then, with r²SCAN, the best at each charge that the defect held. A relaxation stops, often at its first step in the second functional, once it is predicted to gain under 4 meV more in the first or 8 meV in the second, and that gain is counted. One that runs out of steps may have up to 50 meV left. The size correction (after Kumagai and Oba) uses a static permittivity of 7.9 to 9.8 by axis. Each of three sites of O had its own search through the charges. The numbers here are for the site O8, on which the defect costs least in r²SCAN, to within 0.1 eV, in mid-gap. Of the nine sites that O has, only three were calculated.", "VASP then relaxed the perfect cell and three of the defect's structures in HSE06, on the same lattice. The perfect cell's atoms moved by up to 0.02 Å, which gained 0.03 eV, and the defect's structures were given the same moves beforehand. The valence-band top is the perfect cell's highest level, moved by r²SCAN's step from its k-point to the true top. The gap of 6.60 eV is HSE06's by our DFT code on r²SCAN's structure, plus the 0.01 eV by which relaxing widened it at the cell's k-point.", "With r²SCAN, VASP also relaxed the states that are stable or nearly so in a larger supercell, of 180 atoms whose images lie 13.3 Å apart, and corrected them likewise. That changed their energies by −0.07 eV at +2, −0.04 eV at +1 and 0.00 eV at 0. HSE06 wasn't run in that cell, and its energies at those charges are given the same changes.", "As the Fermi level rises through the gap, the defect's charge goes from +2 to 0. (+2/0) lies 3.32 eV above the valence-band top and 3.28 eV below the conduction-band bottom. It takes more than one electron at once (negative U), and there the charge +1 lies 0.24 eV higher. No negative state was found to be stable in the gap.", "Counting from the valence-band top, the study from r²SCAN's energies, in HSE06's gap of 6.59 eV on r²SCAN's structure, has (+2/0) at 3.20 eV.", "At a charge of +2, one O atom nearby moves 2.3 Å, into the empty site (so that the vacancy is then on that atom's site), and then has 1 Si at 1.57 Å and 1 Ca at 2.40 Å, while 2 other O atoms move 1.3 to 1.8 Å. At a charge of 0, one O atom nearby moves 2.5 Å, into the empty site (so that the vacancy is then on that atom's site), and then has 1 Si at 1.64 Å and 3 Ca at 2.37 to 2.41 Å.", "The defect's own relaxation in HSE06 gained 0.03 eV at +2, 0.02 eV at +1 and 0.02 eV at 0.", "The following capture's numbers are only for information, and aren't settled, since one of its two states isn't counted as stable. At a charge of +1 the defect can capture an electron from the conduction-band bottom, which frees 3.52 eV. The atoms then move, by 2.3 amu^½ Å in mass-weighted distance, and give 1.55 eV to phonons, so the emission peaks at 1.98 eV. Of that relaxation, 0.44 eV is the correction for the cell's size, mostly for the ions' polarisation beyond it. The motion and its forces are only those within the cell. By the forces that set off that motion, the phonons' mean energy is 70 meV, and so the Huang–Rhys factor is 22. That makes the band 0.78 eV wide at half its height in the cold, and 0.83 eV at 300 K. The two states' parabolas cross 0.63 eV up, which is the classical barrier to capture without light. Any error in HSE06's gap passes into these energies. This capture is at the level (+1/0), 3.08 eV above the valence-band top and 3.52 eV below the conduction-band bottom. That isn't among the levels above, since the state at a charge of +1 misses being stable by 0.24 eV where it comes nearest. In that state, with one unpaired electron and 43% of the atoms' spin on one Si, one O atom nearby moves 2.5 Å, into the empty site (so that the vacancy is then on that atom's site), and then has 1 Si at 1.59 Å.", "No run was made at a negative charge, since the search stops where PBEsol shows no level of the defect's own for more electrons, so such a state isn't ruled out.", "The levels on the other sites are only for information, and are from r²SCAN's energies in the first supercell, counted from HSE06's valence-band top. On O2 it costs 0.03 eV more in mid-gap, and has (+2/0) at 3.20 eV. On O9 it costs 0.08 eV less in mid-gap, and has (+2/0) at 2.46 eV. Another site is within 0.1 eV of the cheapest somewhere in the gap, and its donor and deepest levels may differ from the reported site's by over 0.25 eV, so the real crystal may have both sites' levels.", "At a charge of +2 and 0 the vacancy has moved from the site that is named to a neighbouring one, which may be of another kind. Only the nearest neighbours are listed, so longer bonds may be left out. An element's sites are numbered in the order in which the structure lists them.", "HSE06 often makes so wide a gap too narrow, by a few tenths of an eV or, in the widest, by over 2 eV, so levels may lie further from one edge or both than is given, and one just inside the true gap may be missed.", "The remaining notes are on the crystal's structure and ground state.", "The crystal lies 14 meV per atom above another structure of this formula, a measured one (COD 9005777) in space group P-1 too but with its atoms arranged differently."]}, "run_times": {"this_property": ["Our DFT code, r²SCAN single point (30 atoms, 32 k-points): 10 s on 16 vCPUs (AMD EPYC).", "Our DFT code, HSE06 single point with band energies (30 atoms, 18 k-points, bands at 6 k-points): 2.8 min on 16 vCPUs (AMD EPYC).", "Our DFT code, r²SCAN single point with band energies (30 atoms, 60 k-points, bands at 4 k-points): 13 s on 16 vCPUs (AMD EPYC).", "Our DFT code, r²SCAN DFPT Γ-point phonons, permittivity and Born charges with their ground state (30 atoms, 32 k-points, further k-points of its own for the field's response): 1.9 min on 16 vCPUs (AMD EPYC).", "pydefect, finite-size charge corrections, 23 runs: 2 to 3 s each on 4 vCPUs, summing to 55 s.", "Its runs, timed or not, include those on the perfect crystal, and the semilocal search for the defect's structures."]}}